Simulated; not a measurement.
{"material": "amorphous Ge₄₀In₁₇Te₄₃", "family": "infrared chalcogenide glasses", "design": {"base": "Te", "second": "Ge", "second_percent": 40, "third": "In", "third_percent": 17, "fourth": null, "fourth_percent": 0}, "nominal_atomic_percent": {"Ge": 40.0, "In": 17.0, "Te": 43.0}, "method": "One cell of this glass, which learned potentials quenched from the melt and DFT then relaxed. One cell's values scatter about the glass's. The melts were cooled under a load, which was chosen to bring six trial glasses near their measured densities. So fast a quench leaves more disorder than a real glass has, and the composition may really crystallise or unmix. VASP then calculated the cells in r²SCAN+rVV10 at one k-point, without spin. A cell counts as relaxed if no force is over 0.15 eV/Å. A learned potential proposes how the ions follow a strain or a field, and directions in which it slides are pinned. That can leave one cell's modulus a fifth too high. The moduli are Voigt's averages, an upper bound. Neighbours are counted within 0.4 Å of the sum of their covalent radii but not across four-membered rings, and their means are over the atoms. The mean bond length averages each kind of bond's median. The formation energy is from the elements' crystals and molecules, whose runs had their own cutoff and k-meshes, with no correction. The electrons' responses are plain r²SCAN's. The spectrum is of independent electrons on a finer mesh, with the empty bands raised by HSE06's shift. Tauc's line is fitted where α is 100,000 to 400,000 per cm. The index is at 1550 nm, from that spectrum alone. The index leaves out the defects' absorption, below the Tauc gap or under 0.25 eV in r²SCAN. A nearly gapless cell's index can be a fifth from the others'.", "check_against_measurements": {"summary": "Against measurements on chalcogenide films and glasses, this method's mean error, and its root-mean-square error in a change, were: density 3% low and 4% (32 cases, and 1 with no value); Young's modulus 14% low and 20% (32 cases); index 7% high and 11% (18 cases); dielectric constant κ 4% high and 24% (8 cases, and 2 with no value); Tauc gap 22% low and 29% (27 cases). Over amorphous materials of all sorts, they were 1% high and 2% for 50 bond lengths, and 1% high and 13% for 53 coordination numbers. Between like materials the Tauc gap did no better than predicting no change. There were too few cases to judge dielectric constant κ. No formation energy or thermal conductivity was compared.", "properties": {"density": {"bar": "met", "least_change_taken_as_resolved": "10%"}, "Young's modulus": {"bar": "missed, with an error in a change of 20%, against a bar of 13% and 44% for predicting no change", "least_change_taken_as_resolved": "22%"}, "refractive index": {"bar": "missed, with an error in a change of 11%, against a bar of 3.5% and 22% for predicting no change", "least_change_taken_as_resolved": "13%"}, "mean bond length": {"bar": "missed, with an error in a change of 2.7% among films, against a bar of 2% and 22% for predicting no change", "least_change_taken_as_resolved": "4%"}, "mean coordination number": {"bar": "missed, with an error in a change of 13% (15% among films), against a bar of 10% and 69% for predicting no change", "least_change_taken_as_resolved": "17%"}}, "failed": {"Tauc gap, between like materials": "an error in a change of 29%, against a bar of 9% and 24% for predicting no change"}}, "atoms_in_the_cell": {"Ge": 41, "In": 18, "Te": 44}, "density_g_per_cm3": 5.729, "youngs_modulus_gpa": 34.768, "mean_coordination": 3.34, "mean_bond_length_angstrom": 2.762, "formation_energy_ev_per_atom": -0.03, "refractive_index": 4.929, "bulk_modulus_gpa": 27.984, "shear_modulus_gpa": 13.446, "hse06_gap_between_levels_at_gamma_ev": 0.51, "failures": ["It gave no response to a field. Its gap in r²SCAN is under 0.25 eV, which is too narrow for a finite field."], "structure_from_the_learned_potential": {"cubic_cell_side_angstrom": 14.521, "positions_angstrom": {"Ge": [[11.537, 4.861, 5.39], [2.242, 4.072, 6.63], [10.955, 1.327, 9.993], [9.493, 7.504, 6.611], [7.547, 2.332, 12.021], [10.784, 9.322, 3.628], [3.539, 12.497, 5.657], [2.241, 14.491, 13.319], [10.714, 5.711, 1.787], [9.639, 11.38, 12.407], [9.449, 5.571, 11.326], [9.324, 0.726, 11.767], [6.249, 13.926, 3.862], [3.47, 7.446, 8.263], [0.104, 1.458, 13.808], [1.099, 2.777, 3.59], [0.129, 2.575, 9.753], [7.357, 6.263, 10.141], [10.53, 7.62, 0.274], [2.333, 4.835, 4.245], [10.565, 7.558, 12.31], [12.812, 9.779, 5.146], [12.976, 9.979, 9.914], [1.608, 12.54, 9.201], [8.409, 4.344, 13.139], [5.223, 5.384, 11.302], [10.355, 6.744, 4.187], [11.268, 10.2, 7.018], [6.943, 4.516, 6.091], [8.247, 13.099, 11.365], [7.459, 6.507, 7.67], [9.775, 9.465, 10.878], [9.77, 3.76, 0.562], [1.875, 12.509, 11.76], [8.963, 11.348, 0.281], [12.928, 9.856, 12.464], [3.649, 1.967, 6.033], [5.417, 13.906, 8.911], [0.571, 11.098, 0.992], [14.421, 11.245, 6.377], [2.509, 8.713, 1.684]], "In": [[12.029, 2.223, 0.128], [4.285, 2.974, 10.427], [6.005, 13.402, 12.636], [10.874, 11.873, 2.152], [5.951, 8.319, 13.773], [12.519, 5.272, 7.792], [9.37, 1.678, 3.698], [1.245, 6.191, 12.719], [11.188, 14.113, 6.465], [0.134, 7.461, 2.388], [8.987, 0.659, 7.994], [11.834, 12.826, 12.751], [4.479, 1.071, 1.911], [6.331, 8.697, 4.733], [0.449, 13.961, 7.031], [4.321, 10.59, 0.266], [2.254, 8.061, 5.843], [13.143, 3.473, 3.88]], "Te": [[13.143, 0.161, 11.004], [5.153, 1.531, 12.978], [8.864, 10.03, 5.924], [5.378, 11.416, 4.061], [6.063, 5.363, 13.88], [12.561, 12.549, 4.462], [2.449, 1.14, 9.227], [13.25, 5.104, 1.336], [8.35, 8.869, 1.117], [11.72, 12.104, 8.768], [5.84, 8.598, 7.593], [11.432, 3.994, 10.338], [11.968, 1.188, 2.829], [11.482, 7.963, 8.52], [2.014, 0.429, 4.566], [4.66, 3.527, 4.04], [1.248, 3.38, 12.153], [5.946, 0.489, 6.434], [4.028, 7.454, 3.535], [4.266, 11.368, 11.845], [2.601, 12.949, 0.994], [7.142, 2.673, 9.44], [0.818, 9.922, 8.726], [12.487, 9.147, 1.202], [13.213, 7.203, 11.789], [7.2, 8.754, 11.125], [9.541, 3.235, 6.09], [4.379, 4.976, 7.844], [7.699, 2.816, 1.855], [2.738, 6.305, 0.533], [10.006, 0.158, 14.175], [1.009, 10.21, 12.927], [3.51, 7.423, 11.251], [3.989, 11.673, 8.226], [13.19, 1.634, 6.959], [6.64, 12.502, 0.778], [14.069, 7.133, 5.204], [7.72, 6.192, 3.972], [8.839, 13.48, 4.183], [13.278, 13.044, 0.628], [7.789, 12.553, 8.864], [1.779, 2.646, 1.1], [0.695, 5.122, 8.617], [1.79, 10.731, 4.632]]}}, "structure_relaxed_by_dft": {"cubic_cell_side_angstrom": 14.565, "positions_angstrom": {"Ge": [[11.385, 4.8, 5.411], [2.25, 4.357, 6.553], [11.031, 1.292, 9.953], [9.594, 7.696, 6.81], [7.508, 2.329, 12.139], [10.528, 9.269, 3.761], [3.374, 12.524, 5.617], [2.279, 14.544, 13.436], [10.755, 5.728, 1.923], [9.732, 11.379, 12.45], [9.55, 5.567, 11.354], [9.361, 0.774, 11.771], [6.244, 14.001, 3.988], [3.368, 7.629, 8.441], [14.54, 1.284, 13.682], [1.164, 2.976, 3.577], [0.09, 2.645, 9.676], [7.41, 6.258, 10.26], [10.634, 7.6, 0.306], [2.596, 5.025, 4.079], [10.667, 7.576, 12.351], [13.017, 9.318, 4.412], [12.764, 9.961, 9.855], [1.375, 12.877, 9.301], [8.464, 4.369, 13.186], [5.247, 5.381, 11.449], [10.129, 6.759, 4.436], [12.214, 10.809, 6.306], [6.924, 4.653, 6.272], [8.353, 13.13, 11.393], [7.523, 6.665, 7.814], [9.846, 9.491, 10.849], [9.818, 3.812, 0.571], [1.998, 12.638, 11.793], [9.074, 11.448, 0.296], [12.9, 9.782, 12.573], [3.551, 2.059, 6.234], [5.349, 13.807, 9.075], [0.705, 11.119, 0.955], [0.03, 11.357, 6.728], [2.531, 8.648, 1.448]], "In": [[12.038, 2.283, 0.061], [4.21, 2.967, 10.447], [6.123, 13.405, 12.71], [11.067, 11.664, 2.213], [6.146, 8.286, 13.992], [12.418, 5.053, 7.861], [9.394, 1.554, 3.637], [1.292, 6.055, 12.778], [11.085, 14.469, 6.688], [0.184, 7.394, 2.256], [8.646, 0.554, 8.08], [11.89, 12.888, 12.855], [4.525, 1.269, 1.93], [6.495, 8.829, 4.812], [0.242, 14.143, 6.664], [4.416, 10.547, 0.167], [2.356, 7.951, 5.801], [13.186, 3.526, 3.956]], "Te": [[13.293, 0.073, 11.084], [4.986, 1.409, 12.995], [8.981, 10.08, 5.836], [5.302, 11.48, 4.123], [6.159, 5.379, 14.029], [12.518, 12.854, 4.634], [2.365, 1.148, 9.006], [13.255, 5.071, 1.288], [8.472, 8.937, 1.197], [11.566, 12.037, 8.579], [5.805, 8.692, 7.644], [11.585, 3.919, 10.515], [12.051, 1.242, 2.792], [11.546, 7.751, 8.609], [2.046, 0.623, 4.543], [4.809, 3.542, 4.174], [1.311, 3.29, 12.074], [5.901, 0.44, 6.603], [4.17, 7.69, 3.381], [4.353, 11.378, 11.832], [2.794, 12.929, 1.005], [7.105, 2.732, 9.541], [0.71, 9.964, 8.942], [12.679, 9.206, 0.986], [13.368, 7.194, 11.747], [7.279, 8.74, 11.299], [9.4, 3.107, 6.061], [4.312, 5.092, 8.034], [7.782, 2.551, 1.651], [2.715, 6.067, 0.62], [10.036, 0.104, 14.194], [1.015, 10.351, 12.899], [3.558, 7.464, 11.525], [3.725, 11.794, 8.23], [13.205, 1.929, 6.884], [6.685, 12.514, 0.821], [14.081, 6.966, 5.099], [7.56, 6.136, 4.01], [8.832, 13.451, 4.318], [13.429, 13.092, 0.677], [7.707, 12.391, 8.951], [1.738, 2.544, 1.093], [0.627, 5.194, 8.573], [1.592, 10.684, 4.737]]}}, "run_times": ["melt and quench on a learned NEP in LAMMPS, and an anneal on PET-MAD-S 1.6, 6 runs (97 to 103 atoms): 791 to 847 s each on 4 vCPUs (Intel Xeon).", "r²SCAN+rVV10 relaxation in VASP, 6 runs (97 to 103 atoms): 643 to 920 s each on 16 vCPUs (AMD EPYC, Intel Xeon).", "r²SCAN response to a field in VASP, 2 runs (97 atoms): 2,848 to 3,528 s each on 16 vCPUs (AMD EPYC).", "r²SCAN+rVV10 force constants in VASP, with no result: 254 s on 16 vCPUs (AMD EPYC).", "r²SCAN+rVV10 elastic constants in VASP, 6 runs (97 to 103 atoms): 696 to 1,638 s each on 16 vCPUs (AMD EPYC, Intel Xeon).", "HSE06 levels in VASP, 4 runs (97 to 103 atoms): 185 to 247 s each on 16 vCPUs (AMD EPYC, Intel Xeon).", "r²SCAN optical spectrum in VASP, 4 runs (97 to 103 atoms): 308 to 980 s each on 16 vCPUs (AMD EPYC, Intel Xeon).", "r²SCAN response to a field in VASP, with no result, 2 runs: 65 to 97 s each on 16 vCPUs (AMD EPYC).", "r²SCAN+rVV10 force constants in VASP (97 atoms): 777 s on 16 vCPUs (AMD EPYC)."]}